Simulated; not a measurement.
{"formula": "NaH2PO4·H2O", "space_group": "Pna2_1", "property": "Bader charges", "method": {"name": "r²SCAN, with Bader's analysis of the density", "program": "our DFT code", "known_error": "In our tests on over 100 crystals, our DFT code's and VASP's mean charges of an element differed by 0.01 e in the median, and by about 0.3 e at most, in perchlorates, where our DFT code's match a calculation with all the electrons."}, "notes": ["Sites are numbered by element in the order of the structure's list, and are given only where an element's atoms differ by 0.05 e or more.", "A Bader charge is not an oxidation state: in a salt it's usually smaller, and in an alloy it also counts how the atoms share the space.", "Our own script averages the atoms' charges, and gives any maximum of the density on a bond between two like atoms of a non-metal or metalloid to those atoms.", "The remaining notes are on the crystal's structure and ground state.", "The gap in r²SCAN is typically 20 to 30% too narrow, by our tests."], "caution": "The crystal's structure or ground state is in some doubt; see the notes after the results.", "structure": {"cell": {"a": 7.567, "b": 7.823, "c": 7.344}, "sites": [["Na", "4a", 0.0015, 0.0154, 0], ["H", "4a", 0.0521, 0.3913, 0.0197], ["H", "4a", 0.1929, 0.7323, 0.7712], ["H", "4a", 0.2128, 0.6607, 0.1347], ["H", "4a", 0.2226, 0.4086, 0.2571], ["P", "4a", 0.1251, 0.3765, 0.7354], ["O", "4a", 0.0425, 0.5462, 0.1546], ["O", "4a", 0.076, 0.2984, 0.9281], ["O", "4a", 0.1657, 0.2119, 0.6195], ["O", "4a", 0.163, 0.8534, 0.7687], ["O", "4a", 0.2202, 0.9953, 0.2471]], "relaxed_in": "r²SCAN", "starting_structure": "a calculated one from the Materials Project"}, "values": {"mean_charges_e": {"Na": 0.91, "H": 0.64, "P": 3.87, "O": -1.47}, "charges_of_unlike_sites_e": {"H1": 0.66, "H2": 0.62, "H3": 0.66, "H4": 0.61, "O1": -1.54, "O2": -1.49, "O3": -1.49, "O4": -1.25, "O5": -1.57}, "mean_basin_volumes_Å3": {"Na": 8.8, "H": 1.7, "P": 2.9, "O": 17.9}}, "ground_state": {"method": "r²SCAN", "program": "our DFT code", "energy_above_hull_meV_per_atom": 1, "magnetic_order": "none"}, "notes_on_the_results": {"notes": ["The remaining notes are on the crystal's structure and ground state.", "Learned potentials relaxed some other structures of this formula and put them higher, and DFT didn't calculate them, so one may still be lower."]}, "run_times": {"this_property": ["Our DFT code, r²SCAN single point with Bader charges (44 atoms, 96 k-points): 25 s on 16 vCPUs (AMD EPYC)."]}}